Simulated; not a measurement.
{"formula": "NaCuTiS3", "space_group": "Pnma", "property": "point defect", "of": {"defect": "Ho on Na's site"}, "method": {"name": "r²SCAN supercell at one k-point, searched from several starting structures in PBEsol, corrected for its size, and set against HSE06's band edges, with the 4f electrons of Ho held in the core, as many as Ho³⁺ has", "program": "VASP 6.6.1, with our DFT code for the band edges and the permittivity, and pydefect 0.10.1 for the correction", "known_error": "This sort of defect wasn't checked systematically, but donors' levels deeper than 0.1 eV were 0.4 eV from measured ones on average, and anion vacancies' 0.6 eV; any level at which the 4f shell of Ho gains or loses an electron is missing, and so is any charge that needs one; formation energies were 0.5 eV off for Schottky and Frenkel pairs, nearly all in halides, and a like calculation of neutral oxygen vacancies was 0.8 eV off."}, "notes": ["The 4f electrons of Ho are held in the core, so any band edge, level or trapping that they would bring is left out.", "Only the nearest neighbours are listed, so longer bonds may be left out.", "The remaining notes are on the crystal's structure and ground state.", "r²SCAN puts Cu's and Ag's filled d levels too high, so such a compound's gap is typically 0.6 to 1.1 eV too narrow, and can close."], "caution": "Some of these results are doubtful; see the notes after them.", "values": {"host_band_gap_eV": 0.96, "stable_charges": [2, 1], "further_charges_may_be_stable": true, "transition_levels": [{"charges": "+2/+1", "above_valence_band_eV": null, "below_conduction_band_eV": null}], "formation_energy_with_fermi_level_at_valence_band_top_eV": {"+2": -0.35, "+1": null}, "formation_energy_with_fermi_level_in_mid_gap_eV": 0.61, "growth_for_these_energies": {"favours_the_defect": "most", "chemical_potentials_from_elements_at_0_K_eV": {"Ho": -4.91, "Na": -1.72}, "in_equilibrium_with": ["elemental Cu", "solid CuTi₂S₄ from the Materials Project", "solid NaHoS₂ from the Materials Project"]}}, "structure": {"cell": {"a": 12.886, "b": 3.572, "c": 9.587}, "sites": [["Na", "4c", 0.234, 0.25, 0.0421], ["Cu", "4c", 0.4885, 0.25, 0.5947], ["Ti", "4c", 0.0116, 0.25, 0.3258], ["S", "4c", 0.0948, 0.25, 0.5653], ["S", "4c", 0.3665, 0.25, 0.761], ["S", "4c", 0.401, 0.25, 0.3728]], "relaxed_in": "r²SCAN", "starting_structure": "a calculated one from the Materials Project"}, "ground_state": {"method": "r²SCAN", "program": "our DFT code", "energy_above_hull_meV_per_atom": 0, "magnetic_order": "none"}, "notes_on_the_results": {"notes": ["Charges from +2 to 0 were calculated, in a supercell of 72 atoms whose images lie 9.6 Å apart. There, at one mean-value k-point, away from Γ, VASP relaxed ten defect structures with PBEsol, and then, with r²SCAN, the best at each charge that the defect held. A relaxation stops, often at its first step in the second functional, once it is predicted to gain under 4 meV more in the first or 8 meV in the second, and that gain is counted. One that runs out of steps may have up to 50 meV left. The size correction (after Kumagai and Oba) uses a static permittivity of 10 to 74 by axis, from our DFT code's perturbation theory with r²SCAN. That functional gives this crystal a direct gap of only 0.29 eV, so the permittivity is a rough one, from a coarse k-mesh that avoids the points of high symmetry.", "Aligned by the mean electrostatic potential, HSE06's valence-band top lies 0.42 eV below r²SCAN's, and its conduction-band bottom 0.24 eV above r²SCAN's, whose gap is 0.29 eV with the supercell's settings. Unless it is said below, a deep level stays put while those edges move, so its depth changes by that edge's shift.", "The level (+2/+1) isn't settled: at a charge of +1, not every starting structure settled in the search for a distortion that traps its electron. It isn't known whether the defect can turn negative.", "At a charge of +2, it has 7 S at 2.77 to 3.12 Å and 3 Cu at 3.35 Å, where Na had 7 S at 2.85 to 3.19 Å and 3 Cu at 3.42 Å.", "These further numbers aren't settled. With a calculated band mass of 1.3 free-electron masses, a hydrogen-like model would bind the electron at a charge of +1 by roughly 0.099 eV.", "Whether a charge more negative than +1 is stable isn't known, since that turns on an energy that this method can't give.", "These numbers aren't settled, and are only for information. With the Fermi level at the valence-band top, the formation energy came out at 0.51 eV or less at a charge of +1 and 1.44 eV or less at 0. A bound isn't a run's energy, but that of the next charge with a weakly bound carrier added.", "With the Fermi level less than 0.18 eV above the valence-band top its energy is below zero, so it would form until it had pushed the Fermi level back."]}, "run_times": {"this_property": ["Our DFT code, r²SCAN single point (24 atoms, 20 k-points): 12 s on 4 vCPUs (AMD EPYC).", "Our DFT code, HSE06 single point with band energies, 2 runs (24 atoms, 48 k-points): 2.6 min (bands at 1 k-point) and 3.3 min (bands at 5 k-points) on 32 vCPUs (AMD EPYC).", "Our DFT code, HSE06 single point (24 atoms, 48 k-points): 2.5 min on 32 vCPUs (AMD EPYC).", "Our DFT code, r²SCAN single point with band energies (24 atoms, 48 k-points, bands at 4 k-points): 13 s on 4 vCPUs (AMD EPYC).", "Our DFT code, r²SCAN DFPT permittivity and Born charges with their ground state (24 atoms, 24 k-points): 6.5 min on 16 vCPUs (AMD EPYC).", "Our DFT code, r²SCAN DFPT Γ-point phonons with their ground state (24 atoms, 24 k-points): 51 min on 16 vCPUs (AMD EPYC).", "pydefect, finite-size charge corrections, 10 runs: 3 to 5 s each on 4 vCPUs, summing to 38 s.", "Its runs, timed or not, include those on the perfect crystal, and any on an element, but not those behind its hull of competing phases."]}}